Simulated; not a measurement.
{"formula": "LaC2AtO6", "space_group": "C2/c", "property": "refractive index and optical absorption", "method": {"name": "r²SCAN by independent particles, moved to HSE06's gap, without excitons, local fields, phonons or spin–orbit coupling", "program": "dft", "known_error": "In our tests on 54 crystals with direct gaps over 1.2 eV, it missed the refractive index measured below the gap by 3% on average, while Abbe numbers were about a quarter too high, and absorption near the edge was often only half the measured."}, "notes": ["The onsets share the error of HSE06's gap. We have no test against measurement on compounds of Po or At, and in our tests on 56 of Tl, Pb or Bi, HSE06 without spin–orbit coupling missed the measured gap by 0.5 eV on average, and was usually too wide.", "Coordinates of k are in the reciprocal axes of the conventional cell.", "The remaining notes are on the crystal's structure and ground state.", "Nearly all the compounds of At from which the hull is built are copies of like elements' compounds, so a missing competing phase is likelier than usual.", "Spin–orbit coupling, left out unless a result names it, is strong in At. In our r²SCAN tests it raised four astatides' formation energies by 0.2 eV per At atom, lowered KAtF₄'s by as much, and narrowed the astatides' gaps by up to 0.9 eV.", "The gap in r²SCAN is typically 20 to 30% too narrow, by our tests.", "With spin–orbit coupling a gap in r²SCAN is usually too narrow, so it needn't be nearer the real one than the gap without."], "caution": "Some of these results are doubtful; see the notes after them.", "values": {"refractive_index_at_long_wavelengths": 1.87, "electronic_permittivity": 3.48, "refractive_index_at_589_nm": 1.91, "refractive_index_at_589_nm_by_polarisation": {"along b": 1.8, "at 16° from a": 1.81, "at 49° from c": 2.09}, "birefringence_at_long_wavelengths": 0.26, "birefringence_at_589_nm": 0.292, "abbe_number": 29, "onset_of_direct_absorption_at_1_per_μm_eV": 3.95, "onset_above_band_gap_eV": 0.06, "onset_of_direct_absorption_at_10_per_μm_eV": 5.05, "direct_absorption_at_589_nm_per_μm": 0, "efficiency_of_an_ideal_solar_cell_0.5_μm_thick_by_direct_absorption_percent": 0.1}, "structure": {"cell": {"a": 9.696, "b": 9.48, "c": 7.992, "beta": 122.83}, "sites": [["La", "4e", 0, 0.075, 0.25], ["C", "8f", 0.2533, 0.141, 0.7748], ["At", "4e", 0, 0.603, 0.25], ["O", "8f", 0.1312, 0.0879, 0.6135], ["O", "8f", 0.1542, 0.2655, 0.2211], ["O", "8f", 0.2321, 0.4127, 0.0645]], "relaxed_in": "r²SCAN", "starting_structure": "a guess, made by putting other elements into another crystal's structure, with its cell estimated from like compounds, by learned potentials and a fit to DFT's volumes"}, "ground_state": {"method": "r²SCAN", "program": "dft", "energy_above_hull_meV_per_atom": 43, "magnetic_order": "none"}, "notes_on_the_results": {"notes": ["Every transition is moved up by 0.86 eV, which makes the least direct gap 3.91 eV, as in HSE06. That is also its band gap, to within 0.02 eV.", "The transition across r²SCAN's least direct gap, at a point near k = (0.17, 0, −0.25), is weak: its Kane energy 2|p|²/m is 0.05 eV, as a mean over polarisations. The first transition at that point whose mean Kane energy is 1 eV or more lies 2.28 eV higher.", "Some polarisation reaches 1 per μm at 3.92 eV, and at 4.21 eV all of them do, a spread of 0.29 eV. The first polarisation lies along b and the last at 56° from a, 90° apart.", "Up to 11 eV, the mean ε₂, smoothed by 0.1 eV, has 6 peaks, of which the lowest in energy and the most prominent are 0.36 at 4.3 eV, 2.1 at 5.3 eV, 6.5 at 6.4 eV and 3.8 at 9.1 eV.", "Local fields, which are strong in a molecule or a molecular ion, would lower the index most along its bonds, and can halve the birefringence, though they hardly changed a carbonate's. If p, d or f levels of At form a band edge, spin–orbit coupling mixes them, which can brighten a weak or forbidden transition, though not one that parity forbids, and can shrink the spread between polarisations. r²SCAN misplaces the f levels of La, so the transitions from or to them are unreliable.", "Spin–orbit coupling, which is left out, narrows the least direct gap by 0.47 eV, and may move the onsets by as much."]}, "run_times": {"this_property": ["HSE06 single point with band energies (20 atoms, 16 k-points, bands at 5 k-points): 83 s on 16 vCPUs (Intel Xeon).", "r²SCAN single point with independent-particle optics, 2 runs (20 atoms, 60 k-points): 51 s (1 k-point for the optics, 57 empty bands) and 14 min (89 empty bands, k·p interpolation between the k-points) on 4 vCPUs (Intel Xeon).", "Together these used 84 vCPU-minutes."]}}